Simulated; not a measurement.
{"subject": "cubic BN with S on 3.12% of the N sites (2.7×10²¹ cm⁻³)", "series": ["Dopants on 3.12% of the N sites of cubic BN (2.7×10²¹ cm⁻³)", "S on N in cubic BN"], "host": {"name": "cubic BN", "space_group": "F-43m", "conventional_vectors_ang": {"a": [3.61, 0.0, 0.0], "b": [0.0, 3.61, 0.0], "c": [0.0, 0.0, 3.61]}, "about": "Its lattice was relaxed beforehand in our DFT code, with r²SCAN.", "conduction_edge_at": "X", "valence_edge_at": "Γ"}, "cell": {"about": "One neutral dopant in a periodic cell with the undoped lattice, so the dopants form an ordered array, all of them substitutional, with no pairs, clusters or compensating defects. It doesn't show whether so much can be dissolved, or how much of it would be active in a real sample. In particular, one neutral dopant can't form a negative DX centre by taking another's electron.", "formula": "B32N31S", "nearest_dopants_apart_ang": 7.2, "vectors_ang": [[7.219, 0.0, 0.0], [0.0, 7.219, 0.0], [0.0, 0.0, 7.219]]}, "structure": {"method": "r²SCAN in VASP 6.6.1 (our patched build), on a k-mesh of 4×4×4, shifted off Γ, with our own optimiser. PBEsol first relaxed 6 starts with no symmetry in a cell of 64 atoms: the dopant on its site, with its neighbours moved out or in, with a bond broken in either of two ways, and shaken. r²SCAN then relaxed the lowest few there, each with the symmetry that it nearly had, and the best once more with no symmetry and a bond stretched. A form with less symmetry is taken only if it's lower by about 0.03 eV. In r²SCAN, a dopant whose valence differs from the replaced atom's began with a moment, and unless one is given lost it, or was lower without it. A hybrid's own relaxation, which wasn't run, might trap a carrier that this leaves free.", "site": "N site, beside 4 B", "point_group": "-43m", "keeps_the_site's_symmetry": true, "dopant's_move_ang": 0.0, "bonds_ang": ["B 1.778", "B 1.778", "B 1.778", "B 1.778"], "the_replaced_atom's_bonds_ang": ["B 1.563", "B 1.563", "B 1.563", "B 1.563"], "atoms_near_the_dopant_ang": ["S 0.000 0.000 0.000", "B -1.026 1.026 1.026", "B -1.026 -1.026 -1.026", "B 1.026 1.026 -1.026", "B 1.026 -1.026 1.026", "N -0.006 1.835 1.835", "N 0.006 1.835 -1.835", "N 0.006 -1.835 1.835", "N -0.006 -1.835 -1.835", "N 1.835 -0.006 1.835", "N 1.835 0.006 -1.835", "N 1.835 1.835 -0.006", "N 1.835 -1.835 0.006", "N -1.835 0.006 1.835", "N -1.835 -0.006 -1.835", "N -1.835 1.835 0.006", "N -1.835 -1.835 -0.006", "B -0.905 0.905 -2.721", "B -0.905 2.721 -0.905", "B -0.905 -2.721 0.905", "B -0.905 -0.905 2.721", "B 0.905 0.905 2.721", "B 0.905 2.721 0.905", "B 0.905 -2.721 -0.905", "B 0.905 -0.905 -2.721", "B 2.721 0.905 0.905", "B 2.721 -0.905 -0.905", "B -2.721 0.905 -0.905", "B -2.721 -0.905 0.905"]}, "lattice_strain": {"method": "r²SCAN in VASP 6.6.1 (our patched build): the doped cell's stress, less the undoped cell's and corrected for the plane waves' cutoff and the forces left on its atoms, over the host's stiffness. This is the strain that would free the cell, to first order, averaged over the dopant's orientations. It includes the free carriers' own effect. The bands below are at the undoped lattice, and the gap's further change is the undoped host's under this strain, in r²SCAN.", "known_error": "Against measured lattices, for 17 dopants in Si, Ge, diamond, GaAs, GaSb and two oxides, the median error in the strain over the dopants' density was 0.25 Å³, or 9%, with every sign right, which passed our check. In those oxides, Nb's in SrTiO₃ was 1% too large, and Sn's in In₂O₃ 37% too small. It has no layered host.", "mean_linear_strain_percent": 0.876, "linear_strain_over_the_dopants'_density_ang3": 3.3, "gap's_further_change_eV": -0.034}, "bands": {"method": "Each method is a self-consistent run in VASP 6.6.1 (our patched build) on the structure above, with a Gaussian smearing of 0.08 eV and no spin–orbit coupling. Our own script unfolds its orbitals by projecting them on the host's Bloch states. A doped cell's band edge is where most of the weight of the host's edge state has gone, so the dopant's own states may lie in the gap beyond it. Where the dopant splits degenerate states, an edge or valley is the mean of those that fold onto one k-point of the cell. Changes are from the same cell with no dopant, and an edge's own shift is against the mean potential at the cores of the host's atoms beyond the dopant's neighbours. A share on an atom is that of the weight within all the atoms' spheres. Carriers count as free where over half of their orbital (or 35%, if that gives a whole number of them) lies on the host's few states nearest the edge, or nearly all on its nearest dozen, and the edge itself holds some. Two filled orbitals that share one such state evenly count as one. The plane waves reach 430 eV, with the PAW files B_GW, N_GW and S_GW. The undoped host's Fermi surface for that many carriers comes from fine k-meshes of its primitive cell, in the same method, at 0 K, and gives the rigid bands' values. The unfolded band's shift and slope at 2 pairs of k-points then give the values with the dopant, and those with the same carriers in a uniform background in its place. Those points lie away from the array's Bragg planes, on HSE06's surface for the nearest of 0.5, 1, 2 or 3 carriers in the cell. An ordered array also slows an orbital just by mixing in the host's states that it folds nearby, as a random alloy wouldn't. So the slope is divided by that which the same mixture of up to 14 of the nearest would have in the rigid bands. The Fermi level and the edges keep the array's repulsion between those states, except among nearly level ones, whose mean is taken. The optical mass is ne²/ε₀ωp², with ωp unscreened, so a measured plasma edge lies lower by about √ε∞. It has no enhancement by phonons. None of these functionals has the carriers' dynamical screening, which narrows a real doped crystal's gap, and only the hybrid has part of their exchange. The array folds host states near the conduction edge onto each other, and the dopant's self-consistent potential mixes them. The scattering potential is the root-mean-square matrix element between those that first become nearly level, about 0.00 eV from the edge and 1.74 Å⁻¹ apart, times the cell's volume. Where a second band is nearly level at the same wavevector, the mean includes the element with it too, which may be zero by symmetry. In the Born approximation the rate of scattering between them goes as its square. It isn't a mobility, and says nothing of scattering between other states. It's left out where the dopant mixes them strongly with further levels. Levels are from the doped cell's valence edge, and their ranges are over the k-points that were run. The dopant's own are the states with over a quarter of their weight on it, within the energies that were looked at.", "known_error": "The masses missed our check against measured plasma energies: for 10 pairs of host and dopant, HSE06's median error was 32%, and the meta-GGAs' 19 to 34%. In HSE06, Mo in In₂O₃ got no mass, and counts as a miss. P in Ge was within 1%, Sn in In₂O₃ about 10% too light, C in GaAs 45% too heavy, and Nb in SrTiO₃ 65% too light. Two labs' masses for Al in ZnO themselves differ by a factor of 1.8. The rise of the absorption edge, or of the Fermi level over the valence edge, missed our check: for 10 donors in oxides and GaN, HSE06's was always above the measured one, by a median of 0.24 eV, or 82%, and the meta-GGAs' by 0.23 to 0.29 eV. It had the right order in 39 of the 41 pairs of one lab's samples that differ by over 0.05 eV. The gap's narrowing by carriers missed our check: for Si in β-Ga₂O₃ and Zn in GaAs, HSE06 gave only about 12% of that inferred from measurements, and the meta-GGAs about 5%. In our tests on F in ZnO and Al in Si, a cutoff of 620 eV with finer grids moved the meta-GGAs' change of gap, Fermi level and mass by at most 1%. For Al in 54 atoms of Si, a finer k-mesh moved HSE06's by 3%, 1% and under 1%. The array's shape matters. For 147 dopants in two shapes of cell, scaled to one concentration, r²SCAN's change of gap differed by a median of 0.012 eV (28% of it), and for one in ten by over 0.04 eV, or more than its own size. Between two shapes of cell, for 120 donors and acceptors in r²SCAN, the dopant's effect on the Fermi level differed by a median of 0.006 eV (2% of its depth), and for one in ten by over 0.04 eV (9%). Its effect on the mass differed by under 4% of the mass for nine in ten.", "HSE06, a screened hybrid": {"k_mesh": "3×3×3, through Γ", "spin": "It was run without spin.", "outcome": "Each dopant gives 1 free electron to the host's conduction band, or 2.7×10²¹ cm⁻³.", "undoped_gap_eV": 5.785, "gap_change_eV": -0.356, "conduction_edge": {"shift_eV": -0.338, "weight_kept_percent": 98, "on_the_dopant_percent": 7.4, "split_between": [{"shift_eV": -0.408, "weight_percent": 33}, {"shift_eV": -0.303, "weight_percent": 66}]}, "valence_edge": {"shift_eV": 0.018, "weight_kept_percent": 98, "on_the_dopant_percent": 4.2}, "free_electrons": {"with_the_dopant": {"fermi_level_above_the_conduction_edge_eV": 0.755, "fermi_level_above_the_valence_edge_eV": 6.184, "optical_mass_in_electron_masses": 0.434, "unscreened_plasma_energy_eV": 2.9}, "undoped_in_a_uniform_background": {"gap_change_eV": -0.117, "fermi_level_above_the_conduction_edge_eV": 0.79, "optical_mass_in_electron_masses": 0.419, "unscreened_plasma_energy_eV": 2.96}, "undoped_with_rigid_bands": {"fermi_level_above_the_conduction_edge_eV": 0.762, "optical_mass_in_electron_masses": 0.43, "unscreened_plasma_energy_eV": 2.92, "states_at_the_fermi_level_per_eV_cm3": 5.7e+21}}, "band_at_the_fermi_surface": {"slope_over_the_undoped_band's": 0.99, "at_each_pair_of_k_points": [0.99, 0.99], "with_only_the_seven_nearest_put_down_to_the_array": 0.99, "with_the_array's_own_slowing": 0.99, "weight_kept_percent": 96, "on_the_dopant_percent": 7.7, "mostly_in_its_shell": "d", "on_the_replaced_atom_when_undoped_percent": 1.3}, "scattering_potential_for_electrons_eV_ang3": 13.0, "dopant's_own_levels": [{"shell": "d", "lies": "in the conduction band", "mean_eV": 7.98, "range_eV": [7.93, 8.03], "filled_percent": 0, "on_the_dopant_percent": 29}], "energies_looked_at_eV": [-1.1, 8.9]}, "r²SCAN, a meta-GGA": {"k_mesh": "6×6×6, shifted off Γ", "spin": "It was run without spin.", "outcome": "Each dopant gives 1 free electron to the host's conduction band, or 2.7×10²¹ cm⁻³.", "undoped_gap_eV": 4.99, "gap_change_eV": -0.258, "conduction_edge": {"shift_eV": -0.244, "weight_kept_percent": 98, "on_the_dopant_percent": 7.5, "split_between": [{"shift_eV": -0.299, "weight_percent": 33}, {"shift_eV": -0.217, "weight_percent": 66}]}, "valence_edge": {"shift_eV": 0.014, "weight_kept_percent": 98, "on_the_dopant_percent": 4.1}, "free_electrons": {"with_the_dopant": {"fermi_level_above_the_conduction_edge_eV": 0.704, "fermi_level_above_the_valence_edge_eV": 5.436, "optical_mass_in_electron_masses": 0.461, "unscreened_plasma_energy_eV": 2.82}, "undoped_in_a_uniform_background": {"gap_change_eV": -0.023, "fermi_level_above_the_conduction_edge_eV": 0.743, "optical_mass_in_electron_masses": 0.441, "unscreened_plasma_energy_eV": 2.88}, "undoped_with_rigid_bands": {"fermi_level_above_the_conduction_edge_eV": 0.741, "optical_mass_in_electron_masses": 0.442, "unscreened_plasma_energy_eV": 2.88, "states_at_the_fermi_level_per_eV_cm3": 5.8e+21}, "rigid_bands'_change_with_spin_orbit_coupling": {"fermi_level's_depth_eV": 0.0, "optical_mass_percent": 0}}, "band_at_the_fermi_surface": {"slope_over_the_undoped_band's": 0.96, "at_each_pair_of_k_points": [0.95, 0.96], "with_only_the_seven_nearest_put_down_to_the_array": 0.96, "with_the_array's_own_slowing": 0.95, "weight_kept_percent": 95, "on_the_dopant_percent": 8.2, "mostly_in_its_shell": "d", "on_the_replaced_atom_when_undoped_percent": 1.2}, "scattering_potential_for_electrons_eV_ang3": 10.0, "dopant's_own_levels": [{"shell": "d", "lies": "in the conduction band", "mean_eV": 7.05, "range_eV": [6.84, 7.21], "filled_percent": 0, "on_the_dopant_percent": 28}], "energies_looked_at_eV": [-1.2, 8.2]}, "TASK, a meta-GGA made for band gaps": {"k_mesh": "6×6×6, shifted off Γ", "spin": "It was run without spin.", "outcome": "Each dopant gives 1 free electron to the host's conduction band, or 2.7×10²¹ cm⁻³.", "undoped_gap_eV": 5.444, "gap_change_eV": -0.322, "conduction_edge": {"shift_eV": -0.293, "weight_kept_percent": 98, "on_the_dopant_percent": 8.1, "split_between": [{"shift_eV": -0.34, "weight_percent": 33}, {"shift_eV": -0.269, "weight_percent": 66}]}, "valence_edge": {"shift_eV": 0.029, "weight_kept_percent": 98, "on_the_dopant_percent": 4.3}, "free_electrons": {"with_the_dopant": {"fermi_level_above_the_conduction_edge_eV": 0.748, "fermi_level_above_the_valence_edge_eV": 5.87, "optical_mass_in_electron_masses": 0.438, "unscreened_plasma_energy_eV": 2.89}, "undoped_in_a_uniform_background": {"gap_change_eV": -0.06, "fermi_level_above_the_conduction_edge_eV": 0.79, "optical_mass_in_electron_masses": 0.418, "unscreened_plasma_energy_eV": 2.96}, "undoped_with_rigid_bands": {"fermi_level_above_the_conduction_edge_eV": 0.785, "optical_mass_in_electron_masses": 0.42, "unscreened_plasma_energy_eV": 2.95, "states_at_the_fermi_level_per_eV_cm3": 5.5e+21}}, "band_at_the_fermi_surface": {"slope_over_the_undoped_band's": 0.96, "at_each_pair_of_k_points": [0.95, 0.96], "with_only_the_seven_nearest_put_down_to_the_array": 0.96, "with_the_array's_own_slowing": 0.95, "weight_kept_percent": 95, "on_the_dopant_percent": 8.9, "mostly_in_its_shell": "d", "on_the_replaced_atom_when_undoped_percent": 1.2}, "scattering_potential_for_electrons_eV_ang3": 9.0, "dopant's_own_levels": [{"shell": "d", "lies": "in the conduction band", "mean_eV": 7.56, "range_eV": [7.33, 7.75], "filled_percent": 0, "on_the_dopant_percent": 29}], "energies_looked_at_eV": [-1.2, 8.6]}, "LAK, a meta-GGA made for gaps and bonding": {"k_mesh": "6×6×6, shifted off Γ", "spin": "It was run without spin.", "outcome": "Each dopant gives 1 free electron to the host's conduction band, or 2.7×10²¹ cm⁻³.", "undoped_gap_eV": 5.528, "gap_change_eV": -0.303, "conduction_edge": {"shift_eV": -0.286, "weight_kept_percent": 98, "on_the_dopant_percent": 8.1, "split_between": [{"shift_eV": -0.343, "weight_percent": 33}, {"shift_eV": -0.258, "weight_percent": 66}]}, "valence_edge": {"shift_eV": 0.017, "weight_kept_percent": 98, "on_the_dopant_percent": 4.0}, "free_electrons": {"with_the_dopant": {"fermi_level_above_the_conduction_edge_eV": 0.676, "fermi_level_above_the_valence_edge_eV": 5.9, "optical_mass_in_electron_masses": 0.475, "unscreened_plasma_energy_eV": 2.78}, "undoped_in_a_uniform_background": {"gap_change_eV": -0.047, "fermi_level_above_the_conduction_edge_eV": 0.725, "optical_mass_in_electron_masses": 0.447, "unscreened_plasma_energy_eV": 2.86}, "undoped_with_rigid_bands": {"fermi_level_above_the_conduction_edge_eV": 0.721, "optical_mass_in_electron_masses": 0.449, "unscreened_plasma_energy_eV": 2.86, "states_at_the_fermi_level_per_eV_cm3": 6e+21}}, "band_at_the_fermi_surface": {"slope_over_the_undoped_band's": 0.95, "at_each_pair_of_k_points": [0.94, 0.95], "with_only_the_seven_nearest_put_down_to_the_array": 0.94, "with_the_array's_own_slowing": 0.94, "weight_kept_percent": 93, "on_the_dopant_percent": 9.2, "mostly_in_its_shell": "d", "on_the_replaced_atom_when_undoped_percent": 1.2}, "scattering_potential_for_electrons_eV_ang3": 11.0, "dopant's_own_levels": [{"shell": "d", "lies": "in the conduction band", "mean_eV": 7.37, "range_eV": [7.15, 7.55], "filled_percent": 0, "on_the_dopant_percent": 29}], "energies_looked_at_eV": [-1.2, 8.7]}, "agreement": "The methods agree on the number of free carriers. At the undoped lattice the gap narrows in HSE06, r²SCAN, TASK and LAK. Against the rigid bands', the optical mass changes by no more than 8% in HSE06, r²SCAN, TASK and LAK."}, "run_times": ["PBEsol relaxation of a doped cell in VASP, 6 runs (64 atoms): 123 to 195 s each on 8 vCPUs (AMD EPYC, Intel Xeon).", "r²SCAN relaxation of a doped cell in VASP (64 atoms): 406 s on 8 vCPUs (AMD EPYC).", "r²SCAN relaxation of a doped cell in VASP (64 atoms): 1,676 s on 32 vCPUs (AMD EPYC).", "r²SCAN bands of the doped cell in VASP (64 atoms): 247 s on 8 vCPUs (Intel Xeon).", "r²SCAN stress of the doped cell in VASP (64 atoms): 307 s on 8 vCPUs (AMD EPYC).", "r²SCAN stress of the undoped cell in VASP (64 atoms): 207 s on 16 vCPUs (AMD EPYC).", "r²SCAN bands of the undoped cell in VASP (64 atoms): 329 s on 8 vCPUs (AMD EPYC).", "r²SCAN bands of the undoped cell with carriers in a uniform background in VASP (64 atoms): 298 s on 8 vCPUs (AMD EPYC).", "TASK bands of the doped cell in VASP (64 atoms): 347 s on 8 vCPUs (Intel Xeon).", "TASK bands of the undoped cell in VASP (64 atoms): 276 s on 8 vCPUs (AMD EPYC).", "TASK bands of the undoped cell with carriers in a uniform background in VASP (64 atoms): 356 s on 8 vCPUs (Intel Xeon).", "LAK bands of the doped cell in VASP (64 atoms): 243 s on 8 vCPUs (AMD EPYC).", "LAK bands of the undoped cell in VASP (64 atoms): 394 s on 8 vCPUs (Intel Xeon).", "LAK bands of the undoped cell with carriers in a uniform background in VASP (64 atoms): 494 s on 8 vCPUs (Intel Xeon).", "HSE06 bands of the doped cell in VASP (64 atoms): 1,336 s on 32 vCPUs (AMD EPYC).", "HSE06 bands of the undoped cell in VASP (64 atoms): 1,165 s on 32 vCPUs (AMD EPYC).", "HSE06 bands of the undoped cell with carriers in a uniform background in VASP (64 atoms): 923 s on 32 vCPUs (Intel Xeon)."]}